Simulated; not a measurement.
{"formula": "Sr3GeO5", "space_group": "P4/ncc", "property": "point defect", "of": {"defect": "interstitial Ge"}, "method": {"name": "r²SCAN supercell at one k-point, searched from several starting structures in PBEsol, relaxed in VASP, given its energies by single points in our DFT code, corrected for its size, and set against HSE06's band edges", "program": "VASP 6.6.1 for the supercells' structures, with our DFT code for their energies, our DFT code for the band edges and the permittivity, and pydefect 0.10.1 for the correction", "known_error": "This sort of defect wasn't checked systematically, but donors' levels deeper than 0.1 eV were 0.4 eV from measured ones on average, and anion vacancies' 0.6 eV; formation energies were 0.5 eV off for Schottky and Frenkel pairs, nearly all in halides, and a like calculation of neutral oxygen vacancies was 0.8 eV off. All those tests but the oxygen vacancies' had VASP's energies for the supercells, and not our DFT code's. The cells weren't relaxed again in our DFT code, which would usually change the energies only slightly. A capture's relaxation and emission peak are more sensitive to that."}, "notes": ["Charges from +4 to −2 were calculated, in a supercell of 72 atoms whose images lie 10.0 Å apart. There, at one mean-value k-point, away from Γ, VASP relaxed 26 defect structures with PBEsol, and then, with r²SCAN, the best at each charge that the defect held. A relaxation stops, often at its first step in the second functional, once it is predicted to gain under 4 meV more in the first or 8 meV in the second, and that gain is counted. One that runs out of steps may have up to 50 meV left. The size correction (after Kumagai and Oba) uses a static permittivity of 11.0 to 14.0 by axis.", "The remaining notes are on the crystal's structure and ground state.", "The gap in r²SCAN is typically 20 to 30% too narrow, by our tests."], "caution": "The crystal's structure or ground state is in some doubt; see the notes after the results.", "values": {"host_band_gap_eV": 4.62, "stable_charges": [4, 2, 0, -1, -2], "further_charges_may_be_stable": true, "transition_levels": [{"charges": "+4/+2", "above_valence_band_eV": 1.47, "below_conduction_band_eV": 3.16}, {"charges": "+2/0", "above_valence_band_eV": 2.84, "below_conduction_band_eV": 1.78}, {"charges": "0/-1", "above_valence_band_eV": 3.98, "below_conduction_band_eV": 0.64}, {"charges": "-1/-2", "above_valence_band_eV": 4.08, "below_conduction_band_eV": 0.54}], "formation_energy_with_fermi_level_at_valence_band_top_eV": {"+4": -3.96, "+3": -1.79, "+2": -1.03, "+1": 1.87, "0": 4.65, "-1": 8.63, "-2": 12.72}, "formation_energy_with_fermi_level_in_mid_gap_eV": 3.59, "growth_for_these_energies": {"favours_the_defect": "most", "chemical_potentials_from_elements_at_0_K_eV": {"Ge": 0.0}, "in_equilibrium_with": ["the phases into which the crystal would decompose, in its place", "elemental Ge"]}, "opposite_growth": {"chemical_potentials_from_elements_at_0_K_eV": {"Ge": -5.12}, "in_equilibrium_with": ["the phases into which the crystal would decompose, in its place", "O₂ gas at 1000 K and 1 bar", "solid SrO from the Materials Project", "solid Sr₂GeO₄ from the Materials Project"], "adds_to_formation_energy_eV": 5.12}, "unpaired_electrons": {"+4": 0, "+2": 0, "0": 0, "-1": 1, "-2": 0}, "capture_of_a_carrier": {"charge_before": 0, "captures": "hole", "zero_phonon_line_eV": 2.78, "relaxation_energy_eV": 1.51, "mean_phonon_energy_meV": 39, "huang_rhys_factor": null, "classical_barrier_to_nonradiative_capture_eV": 0.27, "emission_peak_if_radiative_eV": 1.27, "emission_width_at_300_K_eV": 0.72}}, "structure": {"origin_choice": 2, "cell": {"a": 7.073, "c": 11.117}, "sites": [["Sr", "4c", 0.25, 0.25, -0.0114], ["Sr", "8f", 0.0559, 0.9441, 0.25], ["Ge", "4b", 0.75, 0.25, 0], ["O", "4c", 0.25, 0.25, 0.2079], ["O", "16g", 0.163, 0.5755, 0.4023]], "relaxed_in": "r²SCAN", "starting_structure": "a calculated one from the Materials Project"}, "ground_state": {"method": "r²SCAN", "program": "our DFT code", "energy_above_hull_meV_per_atom": 6, "magnetic_order": "none"}, "notes_on_the_results": {"notes": ["Aligned by the mean electrostatic potential, HSE06's valence-band top lies 0.75 eV below r²SCAN's, and its conduction-band bottom 0.21 eV above r²SCAN's, whose gap is 3.67 eV with the supercell's settings. Unless it is said below, a deep level stays put while those edges move, so its depth changes by that edge's shift.", "The formation energies and levels are from single points in our DFT code with r²SCAN, at the same k-point, on the structures that VASP relaxed: the perfect cell's and the defect's at charges of +4, +3, +2, +1, 0, −1 and −2. The elements' energies are our DFT code's too, as the chemical potentials are. The structures, the spins, the orbitals that decide which states count and the relaxation that follows a capture are VASP's. So are r²SCAN's own gap and band edges above, and the energy by which the perfect crystal traps a carrier, which therefore compares only roughly with the energies here.", "The level (+4/+2) takes more than one electron at once (negative U), and there the charge +3 lies 0.71 eV higher. The level (+2/0) takes more than one electron at once, but there the charge +1 lies 0.06 eV higher, so near that a negative U isn't shown.", "At a charge of +2, it has 3 O at 1.81 to 1.98 Å, and one Sr atom has moved 1.4 Å away from it. At a charge of +4, it has 5 O at 1.74 to 1.97 Å, and 2 O atoms have moved 0.8 to 1.1 Å towards it. At a charge of 0, it has 2 O at 1.87 Å, and 2 Sr atoms have moved 0.8 to 0.9 Å away from it. At a charge of −1, with one unpaired electron and 52% of the atoms' spin on two Ge and one O, it has 2 O at 1.86 to 1.89 Å, and 2 Sr atoms have moved 0.8 to 0.9 Å away from it. At a charge of −2, it has 1 O at 1.87 Å, and one O atom has moved 1.4 Å off its site.", "These energies put the crystal 6 meV per atom above its competing phases of other formulas, which is within the functional's error, so it is taken as level with them, which narrows the chemical potentials' range or fixes them.", "At a charge of 0 the defect can capture a hole from the valence-band top, which frees 2.78 eV. The atoms then move, by 8.9 amu^½ Å in mass-weighted distance, and give 1.51 eV to phonons, so the emission peaks at 1.27 eV. Of that relaxation, 0.40 eV is the correction for the cell's size, mostly for the ions' polarisation beyond it. The motion and its forces are only those within the cell. By the forces that set off that motion, the phonons' mean energy is 39 meV, and so the Huang–Rhys factor is 38. That makes the band 0.57 eV wide at half its height in the cold, and 0.72 eV at 300 K. The two states' parabolas cross 0.27 eV up, which is the classical barrier to capture without light. Any error in HSE06's gap passes into these energies. This capture is at the level (+1/0), 2.78 eV above the valence-band top and 1.85 eV below the conduction-band bottom. That isn't among the levels above, since the state at a charge of +1 misses being stable by 0.06 eV where it comes nearest. In that state, with one unpaired electron and 53% of the atoms' spin on one Ge, it has 2 O at 1.79 to 2.05 Å, and one Sr atom has moved 0.9 Å away from it. Stiff modes rule the phonons' mean energy, and far softer ones the atoms' motion, so that Huang–Rhys factor can't be trusted. The hole is taken from its band's edge, though by this method it first traps itself in this crystal, by 0.84 eV, which would lower the zero-phonon line by as much. In our tests in GaN, this method's emission peaks were 0.15 to 0.9 eV too low.", "O₂ is taken as no richer than at 1000 K and 1 bar, and all else is at 0 K. With the Fermi level less than 0.99 eV above the valence-band top its energy is below zero, so it would form until it had pushed the Fermi level back.", "The size correction reaches 2.8 eV, so the energy at a charge of +4 and +3 is less sure. By this method, the last electron at a charge of −2 is bound hardly more deeply, if at all, than one that traps itself in the perfect crystal, which gains 0.43 eV with its self-interaction avoided. So it may belong or pass to the host, and that charge may not be stable. The charge −1 is stable by only 0.05 eV, which is within this method's error, so it may not be stable at all. Each charge's spin was chosen at a k-point that splits degenerate levels, and in PBEsol unless another came close there, so a higher one may be the true one. Only its likeliest places were calculated, so a lower one may have been missed. Only the nearest neighbours are listed, so longer bonds may be left out. HSE06 often makes so wide a gap too narrow, by a few tenths of an eV or, in the widest, by over 2 eV, so levels may lie further from one edge or both than is given, and one just inside the true gap may be missed. The edges' error also passes into the formation energies of charged states, and of those with a shallow or localised carrier.", "The remaining notes are on the crystal's structure and ground state.", "The crystal's relaxation moved far from the starting structure."]}, "run_times": {"this_property": ["Our DFT code, r²SCAN single point (36 atoms, 16 k-points): 11 s on 4 vCPUs (AMD EPYC).", "Our DFT code, HSE06 single point with band energies (36 atoms, 18 k-points, bands at 1 k-point): 2.1 min on 16 vCPUs (AMD EPYC).", "Our DFT code, r²SCAN single point with band energies (36 atoms, 32 k-points, bands at 4 k-points): 17 s on 4 vCPUs (AMD EPYC).", "Our DFT code, r²SCAN DFPT Γ-point phonons, permittivity and Born charges with their ground state (36 atoms, 16 k-points, further k-points of its own for the field's response): 82 s on 16 vCPUs (AMD EPYC).", "pydefect, finite-size charge corrections, 30 runs: 2 s each on 4 vCPUs, summing to 60 s.", "Our DFT code, r²SCAN single point, 8 runs (1 k-point): from 25 s (72 atoms) to 1.7 min (73 atoms, spin-polarised, charged cell) on 4 vCPUs (Intel Xeon), summing to 7.6 min.", "Its runs, timed or not, include those on the perfect crystal, and any on an element, but not those behind its hull of competing phases."]}}